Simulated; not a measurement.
{"property": "capture of carriers at a defect's level", "host": "monoclinic HfO₂", "formula": "HfO2", "space_group": "P2_1/c", "defect": "C on a site of O next to W on a site of Hf", "symbol": "C_O–W_Hf", "level": "(-1/-2)", "lies_on": "site 1 of O's 2 kinds (4 Hf at a mean 2.20 Å in the crystal)", "method": "Every value is calculated by DFT, and not measured, in our plane-wave PAW DFT code. Each is under its method's name: the screened hybrid HSE06; DD-r²SCAN, which is r²SCAN with a share of 1/ε∞ = 0.22 of unscreened exact exchange; the middle-range hybrid HISS; or plain r²SCAN, whose gap is too narrow. The cell has 144 sites, on r²SCAN's lattice, with one mean-value k-point and smooth cutoffs centred on 510 eV (HSE06 and HISS) and 540 eV (DD-r²SCAN and r²SCAN). Each charge's start came from a search of many sites, shapes and spins in r²SCAN and HSE06, on an earlier build. HSE06 relaxed those starts. To find two states that a downhill path joins, one charge's structure is then given the other charge and relaxed. Each method relaxed both states at those spins, and followed each along the line through the minima, with closed shells kept unpolarised. Lower electronic states were searched for at both minima's structures, and not at the other points. The points take a looser SCF tolerance than the default, which moved a test's energy by under 0.2 meV. Where the carrier leaves its orbital on the defect, the difference of the two curves is extended as a straight line. Levels have Kumagai and Oba's correction (Phys. Rev. B 89, 195205), and count from that method's own band edges. The ions beyond the cell are added, as a second vibration that a point charge displaces, to the relaxation energies, Huang–Rhys factors, light, barriers and cross-sections. Cross-sections follow Alkauskas, Yan and Van de Walle (Phys. Rev. B 90, 075202), on each method's anharmonic curves. All take HSE06's electron–phonon coupling with the bands within 26 meV of the edge, uncorrected for the cell's charge, and a point charge's Sommerfeld factor at HSE06's harmonic mean mass. That analysis is by our own code. There is no spin–orbit coupling, dispersion term, vibrational entropy or narrowing of the gap by vibrations.", "lab_check": {"result": "This kind missed most of the marks that were set before it was compared with measurements. Only its levels passed. The figures are HSE06's, mostly for Si, Ge and GaN, and no gate oxide or silicon nitride was checked.", "levels": "Passed in HSE06 and DD-r²SCAN, and missed in the other two. 55 of 57 were found, and missed by 0.13 eV on average (10% of the gap), and by up to 0.67. DD-r²SCAN's missed by 0.13, HISS's by 0.18 and r²SCAN's by 0.28. Differences within a host missed by 0.14 eV, which is 90% of their mean size, though those over 0.2 eV had the right sign in 93% of pairs. The only three in oxides (Ga₂O₃ and ZnO) were all about 0.4 eV too shallow (34 to 71% of their depth). HSE06's gaps of GaN and AlN are 8% too narrow, and the other hybrids' 5 to 16% too wide. Oxides' gaps may be further off.", "relaxation_energies": "Missed. 20 were too large by 0.17 eV on average (53% of the measured mean), as an offset and not a factor, and the other hybrids' were larger still. In GaN about 0.07 eV of that comes from how the measured ones are defined. Changes within a host were good to 28%, and those over 0.1 eV had the right sign in 96% of pairs. Ten phonon energies were 37% too low, largely as they leave out the ions beyond the cell.", "light": "Missed. All 16 energies were too low, by 0.45 eV on average (17%; DD-r²SCAN's missed by 12% and HISS's by 11%) and by up to 1.3 in ZnO, though changes over 0.2 eV within a host all had the right sign. Ten widths in GaN were within 11% on average, but their order was unreliable.", "cross_sections": "Missed badly. 30 of 44 got a value. The 16 that release under three times their relaxation energy were off by a median factor of 10, and by up to 10⁵. The other 14 were off by a median factor of about 6,000, and by up to 10¹⁰ or more, nearly all too low, as were all 7 at attractive centres.", "barriers": "Missed. The cross-sections' own had a value for only 11, which missed by 0.02 eV on average, or as much as their size. Of the 16 classical barriers on the curves, 8 were under 0.1 eV, and the rest were 0.12 to 2.3 eV. So a high barrier or a small cross-section here doesn't show that the real capture is slow."}, "known_error": "A random sample, of 69 levels of 25 defects, was repeated in HSE06 in a cell about twice as large, at one k-point. In gaps over 2 eV the levels moved by 0.3% of the gap on average, the relaxation energies by 1.5% of their mean and the barriers by 5% of theirs. In narrower gaps those were 1.3%, 7% and 27%, the last mostly in a few cases. Cross-sections typically moved under twofold, but at worst by over 10⁵ (in Ge). By the later, fuller set of those repeats, about one in nine distances between the minima, and one in seven Huang–Rhys factors, moved by 10% or more. Searching 26 crossings in all coordinates changed their barriers by about 20% of their mean, and lowered 5 by over 0.1 eV. In a small cell, VASP's HSE06 repeated 172 sums of the two relaxation energies to 0.3% of their mean in the wider gaps, and to 0.5% in the narrower. In one more it ended in another electronic state, and was 55% higher. A barrier that rests on an extended curve is rough. Searching 61 defects again, with three times the random moves, found a lower state at 7 of their 183 stable charges (4%).", "definitions": "Q is the mass-weighted distance along the straight line from the higher charge's minimum (x = 0) to the lower's (x = 1). A charge's relaxation energy is its energy at the other's structure above its own minimum. Its phonon energy is from the cell's curvature along Q about that minimum, and its Huang–Rhys factor counts the phonons in its relaxation. A barrier on the curves is the least classical energy at which the two states meet, with the carrier at its band's edge. Tunnelling or a crossing off the line can make a real activation energy far lower, and a repulsive centre's field adds to it. Marcus's is (released − λ)²/4λ, for the mean relaxation energy λ, where the two are within twofold. A capture is inverted if it releases more than the final charge's relaxation energy. Light's energies are vertical ones, between the level and that band's edge. They're given where they lie in the gap and both charges keep the carrier on the defect, and don't show that it glows. A width is at half height, for a Gaussian. It takes one vibration along the line for all those in the cell, and so is narrower than they would give wherever soft and stiff ones both take part. A cross-section is for direct capture by many phonons alone, into one final structure, and is the coefficient over √(3kT/m), with the density-of-states mass. It leaves out capture through excited or hydrogen-like states, other vibrations, Auger capture and light, so a real one can be far larger. The carrier is taken to be in its band, though many oxides trap holes by themselves. A host's atom between the sites, with an empty site beside it, has sometimes just swung aside by about 1 Å, with its bonds whole. A small v is a vacancy.", "notes_with_values_in_HSE06_unless_they_name_another_method": ["In this host HSE06 traps a hole with no defect, about 0.11 eV from its band's edge. So a defect binds one only by as much as its level is deeper than that.", "Some of these results are doubtful; see the notes after them."], "band_gap_eV": {"HSE06": 5.72, "DD-r²SCAN": 6.58, "HISS": 6.58, "r²SCAN": 4.59}, "level_above_valence_band_eV": {"HSE06": 4.8, "DD-r²SCAN": 5.2, "HISS": 5.37, "r²SCAN": 4.02}, "distance_between_the_minima_u½Å": {"HSE06": 5.79, "DD-r²SCAN": 5.8, "HISS": 5.8, "r²SCAN": 5.61}, "longest_move_of_an_atom_Å": {"HSE06": 0.32, "DD-r²SCAN": 0.32, "HISS": 0.32, "r²SCAN": 0.31}, "part_of_each_relaxation_energy_from_ions_beyond_the_cell_eV": 0.28, "states": [{"charge": -1, "net_spin_μB": 1, "structure_in_HSE06": "One W lies 0.41 Å from a 7-fold site of Hf, with 1 C at 1.81 Å and 5 O at 1.98 to 2.34 Å. One C lies on a 4-fold site of O, with 1 W at 1.81 Å, 3 Hf at 2.19 to 2.28 Å and 5 O at 2.65 to 2.72 Å. Those two atoms are 1.81 Å apart.", "relaxation_energy_eV": {"HSE06": 1.01, "DD-r²SCAN": 1.12, "HISS": 1.17, "r²SCAN": 0.88}, "phonon_energy_meV": {"HSE06": 21, "DD-r²SCAN": 22, "HISS": 23, "r²SCAN": 20}, "Huang_Rhys_factor": {"HSE06": 38.0, "DD-r²SCAN": 42.0, "HISS": 43.0, "r²SCAN": 34.0}}, {"charge": -2, "net_spin_μB": 2, "structure_in_HSE06": "One W lies on a 7-fold site of Hf, with 1 C at 2.04 Å and 6 O at 2.07 to 2.22 Å. One C lies on a 4-fold site of O, with 1 W at 2.04 Å, 3 Hf at 2.10 to 2.17 Å and 3 O at 2.68 to 2.72 Å. Those two atoms are 2.04 Å apart.", "relaxation_is_a_rough_one_from_an_extended_curve_in": "r²SCAN", "relaxation_energy_eV": {"HSE06": 1.06, "DD-r²SCAN": 1.12, "HISS": 1.19, "r²SCAN": 1.04}, "phonon_energy_meV": {"HSE06": 22, "DD-r²SCAN": 22, "HISS": 22, "r²SCAN": 21}, "Huang_Rhys_factor": {"HSE06": 39.0, "DD-r²SCAN": 42.0, "HISS": 44.0, "r²SCAN": 39.0}}], "electron_capture": {"reaction": "C_O–W_Hf(-1) + e⁻ → C_O–W_Hf(-2)", "centre": "repulsive", "energy_released_eV": {"HSE06": 0.92, "DD-r²SCAN": 1.38, "HISS": 1.21, "r²SCAN": 0.56}, "barrier_rests_on_an_extended_curve_in": "HSE06, DD-r²SCAN, HISS and r²SCAN", "barrier_on_the_curves_eV": {"HSE06": 0.02, "DD-r²SCAN": 0.02, "HISS": 0.0, "r²SCAN": 0.09}, "Marcus's_barrier_eV": {"HSE06": 0.0, "DD-r²SCAN": 0.01, "HISS": 0.0, "r²SCAN": 0.04}, "emitted_light_eV": {"DD-r²SCAN": 0.25}, "absorbed_light_that_frees_the_carrier_eV": {"HSE06": 1.93, "DD-r²SCAN": 2.49, "HISS": 2.38, "r²SCAN": 1.44}, "direct_multiphonon_cross_section_at_300_K_cm²": {"HSE06": 4.9e-17, "DD-r²SCAN": 4.9e-17, "HISS": 7.8e-17, "r²SCAN": 3.9e-18}, "its_range_among_the_hybrids_in_decades": 0.2, "in_HSE06": {"coupling_eV_per_u½Å": 0.0093, "coupling_taken_at": "C_O–W_Hf(-2)", "Sommerfeld_factor_at_300_K": 0.009, "coefficient_at_300_K_cm³_per_s": 4.6e-10, "cross_section_cm²": {"150 K": 1.3e-17, "450 K": 8.3e-17}, "its_activation_energy_near_300_K_eV": 0.04}}, "hole_capture": {"reaction": "C_O–W_Hf(-2) + h⁺ → C_O–W_Hf(-1)", "centre": "attractive", "energy_released_eV": {"HSE06": 4.8, "DD-r²SCAN": 5.2, "HISS": 5.37, "r²SCAN": 4.02}, "barrier_rests_on_an_extended_curve_in": "r²SCAN", "barrier_on_the_curves_eV": {"HSE06": "not found, as the level stops moving", "DD-r²SCAN": "not found, as the level stops moving", "HISS": "not found, as the level stops moving", "r²SCAN": "over 2.5"}, "Marcus's_barrier_eV": {"HSE06": "over 2.5", "DD-r²SCAN": "over 2.5", "HISS": "over 2.5", "r²SCAN": 2.44}, "emitted_light_eV": {"HSE06": 3.79, "DD-r²SCAN": 4.09, "HISS": 4.2, "r²SCAN": 3.14}, "its_width_at_0_K_eV": {"HSE06": 0.39, "DD-r²SCAN": 0.4, "HISS": 0.4, "r²SCAN": 0.39}, "absorbed_light_that_frees_the_carrier_eV": {"DD-r²SCAN": 6.33, "HISS": 6.56}, "doubts_on_the_cross_section": "An attractive centre often captures much faster through its hydrogen-like states.", "direct_multiphonon_cross_section_at_300_K_cm²": {"r²SCAN": "under 1e-24"}, "in_HSE06": {"coupling_eV_per_u½Å": 0.015, "coupling_taken_at": "C_O–W_Hf(-2)", "Sommerfeld_factor_at_300_K": 30.0}}, "agreement_between_methods": {"the_level_lies": {"in the gap's upper half": "HSE06, DD-r²SCAN, HISS and r²SCAN"}, "the_electron's_capture_is": {"not inverted": "HSE06 and r²SCAN", "inverted": "DD-r²SCAN and HISS"}, "the_hole's_capture_is": {"inverted": "HSE06, DD-r²SCAN, HISS and r²SCAN"}, "range_of_λ_among_the_hybrids_as_percent_of_its_mean": 13}, "atoms_in_HSE06": {"orbital_that_takes_the_carrier": "By Löwdin's projections at x = 0.5 and one k-point, which can make like atoms differ, it has 56% on W1 (mostly d), 12% on C1 (mostly p) and 6% on Hf1 (mostly d), and 2% on the half of the atoms that is furthest from the defect.", "bonds_and_near_distances_that_change_most_Å_from_-1_to_-2": ["O9–W1 2.831 → 2.224", "W1–C1 1.813 → 2.036", "O5–W1 2.338 → 2.195", "Hf3–C1 2.281 → 2.169", "Hf1–O10 2.129 → 2.234", "Hf4–O9 2.126 → 2.227"], "columns": "atom | place at x = 0, in Å from the defect's middle | move to x = 1, in Å | moments at x = 0 and 1, in μB | Bader charges likewise", "nearest_atoms": ["W1 | 0.47 -0.63 -0.45 | -0.06 -0.21 -0.24 | 0.83 1.40 | 2.41 2.29", "C1 | -0.47 0.63 0.45 | 0.01 0.02 -0.05 | -0.04 0.07 | -1.63 -1.83", "O1 | 2.28 0.17 -0.49 | -0.07 -0.02 -0.02 | 0.05 0.03 | -1.31 -1.32", "O2 | 1.30 -1.57 1.14 | -0.04 -0.03 -0.09 | 0.03 0.02 | -1.32 -1.33", "O3 | -1.02 -2.02 0.19 | -0.09 -0.03 0.06 | 0.03 0.04 | -1.38 -1.38", "O4 | -0.11 0.48 -2.21 | 0.02 0.10 -0.05 | 0.03 0.04 | -1.38 -1.38", "Hf1 | 0.09 2.17 1.89 | -0.04 -0.07 -0.07 | -0.01 0.07 | 2.68 2.60", "Hf2 | -2.15 -0.46 1.43 | 0.07 0.05 -0.04 | -0.01 0.04 | 2.69 2.62", "Hf3 | -1.68 1.65 -1.20 | 0.05 -0.01 0.06 | 0.00 0.05 | 2.70 2.62", "O5 | 1.62 -2.40 -1.47 | 0.08 -0.03 -0.02 | 0.00 0.04 | -1.35 -1.33", "O6 | -2.93 0.22 -0.45 | -0.04 0.03 0.00 | 0.00 0.01 | -1.36 -1.36", "O7 | -1.06 3.20 0.22 | -0.04 0.08 0.00 | 0.00 0.01 | -1.41 -1.41", "O8 | -1.02 0.58 3.10 | 0.00 0.02 0.03 | 0.00 0.01 | -1.40 -1.41", "O9 | -0.76 -2.08 -2.54 | 0.14 0.17 0.21 | 0.02 0.03 | -1.38 -1.39", "Hf4 | -1.68 -3.46 -1.22 | -0.02 -0.02 0.04 | 0.01 0.01 | 2.78 2.76", "O10 | 0.84 2.79 3.79 | 0.00 0.01 0.01 | 0.00 0.00 | -1.36 -1.36"]}, "curves_in_HSE06": {"columns": "x | Q in u½Å | the cell's energy in eV above its own minimum, of C_O–W_Hf(-1) | of C_O–W_Hf(-2). Brackets mark a point that the curve leaves out, as one charge's electrons are changing their state there or before it, and a dash one that wasn't obtained.", "points": ["-1.08 | -6.28 | 2.608 | –", "-0.81 | -4.70 | 1.411 | –", "-0.55 | -3.18 | 0.616 | –", "-0.31 | -1.81 | 0.190 | (1.340)", "0.00 | 0.00 | 0.000 | (0.774)", "0.25 | 1.45 | 0.097 | (0.512)", "0.50 | 2.90 | 0.306 | 0.307", "0.75 | 4.34 | 0.493 | 0.097", "1.00 | 5.79 | 0.725 | 0.000", "1.32 | 7.63 | 1.266 | 0.234", "1.49 | 8.63 | (1.774) | 0.642", "1.68 | 9.75 | (2.622) | 1.458", "1.86 | 10.75 | – | 2.672"]}, "host_crystal": {"primitive_cell_Å": ["5.1136 0.0000 -0.0068", "0.0000 5.1816 0.0000", "-0.8647 0.0000 5.2237"], "supercell_matrix": [[-1, 2, -1], [1, 2, 1], [2, -1, -1]], "nearest_image_Å": 12.4, "means_over_directions_in_r²SCAN": {"optical_permittivity": 4.55, "static_permittivity": 17.6, "mean_longitudinal_optical_phonon_meV": 83}, "masses_of_one_band_and_valley_in_HSE06": {"electron": {"density_of_states": 1.6, "harmonic_mean": 1.3}, "hole": {"density_of_states": 3.1, "harmonic_mean": 2.7}}}, "notes_on_the_results": {"notes_with_values_in_HSE06_unless_they_name_another_method": ["This C_O–W_Hf(-1) lies 0.20 eV above the lowest that was found at that charge, and so is metastable. The level between the two charges' lowest states is at 5.00 eV from the valence band's edge.", "In HSE06, DD-r²SCAN and HISS the level stops moving along the line before it reaches the valence band. An excited state, which an extended curve may follow, or other motions could still take it there, so this doesn't show that holes are captured slowly.", "In HSE06, DD-r²SCAN, HISS and r²SCAN the carrier changes its orbital on the defect between the minima. The curves keep to one orbital, so barriers beyond that change are less sure."]}, "run_times": ["HSE06 relaxation and search for lower electronic states in our DFT code, 4 runs (144 atoms): 34 to 74 s each on one H100.", "HSE06 in our DFT code: both charges' relaxations, the points of both curves, and the searches for lower electronic states (144 atoms): 340 s on one H100.", "HSE06 relaxation of the perfect supercell, and band edges in the primitive cell, in our DFT code (144 atoms): 19 s on one H200.", "HSE06 electron–phonon couplings with the band edges in our DFT code (144 atoms): 221 s on one H100.", "DD-r²SCAN in our DFT code: both charges' relaxations, the points of both curves, and the searches for lower electronic states (144 atoms): 475 s on one H100.", "DD-r²SCAN relaxation of the perfect supercell, and band edges in the primitive cell, in our DFT code (144 atoms): 17 s on one H200.", "HISS in our DFT code: both charges' relaxations, the points of both curves, and the searches for lower electronic states (144 atoms): 444 s on one H100.", "HISS relaxation of the perfect supercell, and band edges in the primitive cell, in our DFT code (144 atoms): 49 s on one H200.", "r²SCAN in our DFT code: both charges' relaxations, the points of both curves, and the searches for lower electronic states (144 atoms): 2,072 s on 32 vCPUs (Intel Xeon 6975P-C).", "r²SCAN relaxation of the perfect supercell, and band edges in the primitive cell, in our DFT code (144 atoms): 20 s on 32 vCPUs (AMD EPYC)."]}